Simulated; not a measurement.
{"formula": "Al2.5Ru1.5C3", "space_group": "R-3m", "property": "random alloy", "of": {"alloy": "(Al1-xRux)4C3", "x": 0.375}, "method": {"name": "r²SCAN on a special quasirandom cell of 56 atoms, at 0 K and without the entropy of mixing", "program": "The DFT code, and icet 4.0 for the arrangement", "known_error": "We have no test on such alloys, and in our tests on eight alloys of two metals, the mixing energy missed the measured or fitted one by 17 meV per atom on average, and by 48 in Cu–Au."}, "notes": ["The distances are means over each shared site's 4 nearest atoms.", "Ru is spread evenly over 2 kinds of site, though real atoms may prefer one.", "The formation energy is relative to hcp Ru, fcc Al and graphite."], "caution": "Some of these results are doubtful; see the notes after them.", "structure": {"cell": {"a": 3.398, "c": 24.644}, "sites": [[{"Al": 0.625, "Ru": 0.375}, "6c", 0, 0, 0.1286], [{"Al": 0.625, "Ru": 0.375}, "6c", 0, 0, 0.2967], ["C", "3a", 0, 0, 0], ["C", "6c", 0, 0, 0.2164]], "relaxed_in": "r²SCAN", "starting_structure": "one between the relaxed Al4C3 and Ru4C3, both begun in the structure of Al4C3, which is a measured one from the Crystallography Open Database"}, "values": {"mixing_energy_meV_per_atom": 212.0, "interaction_parameter_eV_per_shared_site": 1.583, "formation_energy_eV_per_atom": 0.224, "net_spin_moment_μB_per_atom": 0.0, "density_g_per_cm3": 5.16, "volume_Å3_per_atom": 11.73, "volume_above_vegards_law_percent": 2.0, "mean_nearest_neighbour_distances_Å": {"Al–C": 2.07, "Ru–C": 2.12}}, "ground_state": {"method": "r²SCAN", "program": "dft", "energy_above_hull_meV_per_atom": 662}, "notes_on_the_results": {"notes": ["The cell has no gap in r²SCAN, so HSE06 wasn't run.", "By a learned potential, Ru4C3 would distort in this structure and gain 4 meV per atom. Its energy and volume leave that out, while the alloy's cell was free to distort, so the mixing energy may be too low, and the departure from Vegard's law may be the distortion's.", "Among measured and predicted phases the hull is of C, Ru2Al3 (I4/mmm) and RuAl2 (Fddd), and lies 450 meV per atom below the end members in this structure, from which the mixing energy is taken.", "The mixing energy takes the end members on the cell's own k-points, and would be 212.0 meV per atom with them on their usual meshes. In our tests on small cells of metals, the k-points left errors of up to 4 meV per atom in the mixing energy.", "Neither end member was found to have moments, and the cell was started with parallel spins on Ru. Another cell, which was started without spin, gave a mixing energy of 212.0 meV per atom, at x = 0.375. No other start was tried, so a lower state may exist.", "The cell ended with next to no moment.", "The structure is the supercell's average, in Al4C3's symmetry, and the atoms lie up to 0.65 Å from its sites. A learned potential took the relaxation's first steps, and DFT finished it."]}, "run_times": {"this_property": ["r²SCAN single point, 2 runs (7 atoms): 3 s (121 k-points, spin-polarised) and 3 s (578 k-points) on 4 vCPUs (AMD EPYC).", "r²SCAN relaxation (7 atoms, 121 k-points, 5 steps): 3 s on 4 vCPUs (AMD EPYC).", "r²SCAN single point with band energies, 2 runs (7 atoms, 121 k-points): 3 s (bands at 95 k-points) and 9 s (bands at 22 k-points) on 4 vCPUs.", "The learned potential PET-MAD, first guess at the structure, which DFT may not use (7 atoms): 16 s on 4 vCPUs (AMD EPYC).", "r²SCAN single point, 8 runs (7 atoms): from 6 s (432 k-points, light settings) to 30 s (1,200 k-points) on 4 vCPUs (AMD EPYC), summing to 98 s.", "r²SCAN single point, 2 runs (56 atoms, 150 k-points): 96 s to 2.0 min each on 16 vCPUs (AMD EPYC).", "r²SCAN relaxation, 4 runs (7 atoms): from 8 s (256 k-points, 3 steps) to 22 s (144 k-points, spin-polarised, 9 steps) on 4 vCPUs (AMD EPYC), summing to 64 s.", "r²SCAN relaxation, 3 runs (56 atoms, 72 k-points): from 1.7 min (6 steps) to 4.7 min (spin-polarised, 7 steps) on 16 vCPUs (AMD EPYC), summing to 11 min.", "r²SCAN single point with band energies (7 atoms, 675 k-points, bands at 276 k-points): 17 s on 4 vCPUs (AMD EPYC).", "The learned potential PET-OMat, relaxations of the shaken end members, with the choice of their supercell (56 atoms): 55 s on 4 vCPUs (AMD EPYC).", "icet and the learned potential PET-OMat, search for a special quasirandom structure, and its relaxation to start DFT from (56 atoms): 54 s on 4 vCPUs (AMD EPYC).", "r²SCAN relaxation, unconverged, 5 runs (56 atoms, 72 k-points): from 2.8 min (6 steps) to 6.1 min (spin-polarised, 6 steps) on 16 vCPUs (AMD EPYC), summing to 22 min.", "Together these used 10 vCPU-hours.", "Its runs, timed or not, include those on its pure end members."]}}